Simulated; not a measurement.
{"formula": "AgSbTe", "space_group": "C2/m", "property": "electric field gradients and quadrupole couplings", "method": {"name": "r²SCAN+rVV10", "program": "dft", "known_error": "In our tests on 74 crystals, 83 quadrupole couplings of various elements lay typically 10% from the measured ones, and within 25% four times in five, though small ones can be far off."}, "notes": ["The gradients are for atoms at rest. Vzz is the tensor's principal value of largest size. A coupling is the size of eQVzz/h, for the isotope's tabulated quadrupole moment Q (Stone, IAEA, INDC(NDS)-0833, 2021).", "Spin–orbit coupling is left out, which can move the gradients at and beside Sb and Te. In our tests it moved some heavy elements' by next to nothing, and Bi's in Bi₂Se₃ by over half."], "caution": "Some of these results are doubtful; see the notes after them.", "values": {"sites": {"Ag": {"Vzz_1e21_V_per_m2": 11.5, "asymmetry": 0.6}, "Sb": {"Vzz_1e21_V_per_m2": -14.7, "asymmetry": 0.98, "isotope": "121Sb", "quadrupole_coupling_size_MHz": 193, "highest_NQR_line_MHz": 51.3}, "Te": {"Vzz_1e21_V_per_m2": 32.8, "asymmetry": 0.47}}}, "structure": {"cell": {"a": 7.79, "b": 4.579, "c": 9.373, "beta": 89.98}, "sites": [["Ag", "4i", 0.1852, 0, 0.0618], ["Sb", "4i", 0.1776, 0, 0.5801], ["Te", "4i", 0.4301, 0, 0.8048]], "relaxed_in": "r²SCAN+rVV10", "starting_structure": "a calculated one from the Alexandria database"}, "ground_state": {"method": "r²SCAN+rVV10", "program": "dft", "energy_above_hull_meV_per_atom": 50, "magnetic_order": "none"}, "notes_on_the_results": {"notes": ["By Löwdin's projections, Sb's p orbital along the axis of Vzz holds 1.14 electrons, and the two across it 0.97 each on average. These counts move charge from anions to cations, so they compare only between sites with like neighbours, and to about 0.03 electron. In our tests an imbalance of under 0.2 electron followed the gradient poorly.", "At Ag and Te, a coarser mesh of k-points may change the gradient by up to a quarter, or by 0.04 × 10²¹ V/m² where it is small.", "Where the asymmetry is near 1, Vzz's sign and axis say little."]}, "run_times": {"this_property": ["r²SCAN+rVV10 single point with electric field gradients, 2 runs (6 atoms): 15 s (1,080 k-points) and 26 s (2,527 k-points) on 16 vCPUs (AMD EPYC).", "r²SCAN+rVV10 single point (6 atoms, 512 k-points): 11 s on 16 vCPUs (AMD EPYC).", "Together these used 14 vCPU-minutes."]}}